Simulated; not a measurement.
{"formula": "SrThNb2O8", "space_group": "I-4", "property": "effective masses", "method": {"name": "r²SCAN without spin–orbit coupling or phonons, as the bare bands' conductivity masses, averaged over each edge's carriers at 300 K", "program": "The DFT code and BoltzTraP2 26.3.1"}, "notes": ["A carrier's mass is the harmonic mean over directions.", "The distance to the next band is the least at one k-point, among the states within 0.1 eV of the edge.", "In reality an actinide's 5f bands are much changed by spin–orbit coupling and by correlation, which are left out, so the figures for any edge that is made of them are only a rough guide.", "Coordinates of k are in the reciprocal axes of the conventional cell.", "The remaining notes are on the crystal's structure and ground state.", "In a wide-gap oxide of Ti, V, Nb, Ta, Mo or W, the gap in r²SCAN is typically 0 to 15% below the measured edge of absorption, by our tests."], "caution": "Some of these results are doubtful; see the notes after them.", "values": {"electron_mass_mₑ": 4.3, "electron_masses_by_direction_mₑ": {"in the ab plane": 3.3, "along c": 11}, "electron_density_of_states_mass_mₑ": 6.8, "effective_density_of_conduction_states_at_300_K_per_cm3": 4.4e+20, "conduction_bottom_at": "zone-boundary point k = (0, 0, 1)", "distance_to_the_next_conduction_band_eV": 0.18, "hole_mass_mₑ": 3.4, "hole_masses_by_direction_mₑ": {"in the ab plane": 3.1, "along c": 4.4}, "hole_density_of_states_mass_mₑ": 8.5, "effective_density_of_valence_states_at_300_K_per_cm3": 6.2e+20, "valence_top_at": "near k = (0.33, 0.03, 1)", "distance_to_the_next_valence_band_eV": 0.0}, "structure": {"cell": {"a": 5.373, "c": 11.512}, "sites": [["Sr", "2a", 0, 0, 0], ["Th", "2c", 0, 0.5, 0.25], ["Nb", "2b", 0, 0, 0.5], ["Nb", "2d", 0, 0.5, 0.75], ["O", "8g", 0.1548, 0.2434, 0.4093], ["O", "8g", 0.1733, 0.7443, 0.8322]], "relaxed_in": "r²SCAN", "starting_structure": "a calculated one from the Alexandria database"}, "ground_state": {"method": "r²SCAN", "program": "dft", "energy_above_hull_meV_per_atom": 20, "magnetic_order": "none"}, "notes_on_the_results": {"on_the_method": {"known_error": "We have no test on bands as narrow as its electrons' and holes', whose masses depend strongly on the functional, and whose real carriers often hop as small polarons."}}, "run_times": {"this_property": ["r²SCAN single point with band energies, 2 runs (12 atoms, 75 k-points): 13 s (bands at 1 k-point) and 23 s (bands at 67 k-points) on 4 vCPUs (Intel Xeon).", "r²SCAN single point with band energies, 4 runs (12 atoms, 75 k-points): from 11 s (bands at 127 k-points) to 31 s (bands at 294 k-points) on 16 vCPUs (Intel Xeon), summing to 98 s.", "BoltzTraP2, band interpolation and Boltzmann transport (12 atoms, 8 bands, 452 irreducible k-points): 9 s on 4 vCPUs (AMD EPYC).", "Together these used 29 vCPU-minutes."]}}